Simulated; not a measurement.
{"formula": "Ca2Rh2O7", "space_group": "Fd-3m", "property": "band gap", "method": {"name": "HSE06, without phonons or spin–orbit coupling", "program": "dft", "known_error": "In our tests HSE06 and r²SCAN disagreed on which magnets are half-metals, as on Co₂MnSi and Co₂FeSi, and we have no test of one spin's gap against measurement."}, "notes": ["HSE06 exaggerates a metal's splitting of the spins, and can make a half-metal of one that really has no such gap, or no moments.", "The calculation keeps the crystal's symmetry, so it could miss a gap that needs orbitals or charges to order, or atoms to pair.", "Spin–orbit coupling, which is left out, can open a gap in a partly filled 4d or 5d shell.", "An atomic sphere holds only a third to three quarters of a 4d or 5d ion's spin.", "The remaining notes are on the crystal's structure and ground state.", "Without a U, r²SCAN can turn an insulating oxide or halide with moments into a metal.", "r²SCAN can give a metal moments that are too large, or that the real one lacks, and can choose the wrong order."], "caution": "The crystal's structure or ground state is in some doubt; see the notes after the results.", "values": {"band_gap_eV": 0.0, "gap_of_one_spin_eV": 2.99, "sizes_of_the_largest_moments_within_atomic_spheres_μB": {"Rh": 0.86, "O": 0.26}}, "structure": {"origin_choice": 2, "cell": {"a": 10.176}, "sites": [["Ca", "16c", 0, 0, 0], ["Rh", "16d", 0.5, 0.5, 0.5], ["O", "8a", 0.125, 0.125, 0.125], ["O", "48f", 0.4265, 0.125, 0.125]], "relaxed_in": "r²SCAN", "starting_structure": "a calculated one from the Alexandria database"}, "ground_state": {"method": "r²SCAN", "program": "dft", "energy_above_hull_meV_per_atom": 52, "band_gap_eV": 0.0, "magnetic_order": "ferromagnetic"}, "notes_on_the_results": {"notes": ["It is a half-metal in HSE06: the majority spin has a gap of 2.99 eV, with the Fermi level about 0.5 eV above the gap's lower edge.", "In r²SCAN it is a half-metal too.", "The remaining notes are on the crystal's structure and ground state.", "The Rh ions lie on a symmetry axis and, by a rough count from the net moment, may have their d level partly filled. Uniform strains that split it led to no clearly lower state, but no run started from a Jahn–Teller distortion that alternates from ion to ion. So r²SCAN could have missed a gap that needs such a distortion, or an order of the orbitals or charges.", "The ground state leaves out spin–orbit coupling, which is strong on Rh, and can change or remove the moments, and with them the order and any gap."]}, "run_times": {"this_property": ["HSE06 single point with band energies, 2 runs (22 atoms, 4×4×4 k-mesh, bands at 8 k-points, spin-polarised): 83 to 96 s each on 16 vCPUs.", "PBEsol+U single point, 6 runs (22 atoms, 2×2×2 k-mesh, spin-polarised): 7 to 16 s each on 4 vCPUs (AMD EPYC), summing to 61 s.", "PBEsol+U search for the lowest filling of the orbitals (22 atoms, 2×2×2 k-mesh, spin-polarised, light settings): 93 s on 4 vCPUs (AMD EPYC).", "Together these used 58 vCPU-minutes."]}}